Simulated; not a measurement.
{"property": "XPS core-level shifts at a defect", "host": "monoclinic HfO₂", "formula": "HfO2", "space_group": "P2_1/c", "defect": "C on a site of O next to an interstitial Cu", "symbol": "C_O–Cu_i(-1)", "charge": -1, "series": ["Core-level shifts of Cu in monoclinic HfO₂", "Core-level shifts of C in monoclinic HfO₂", "Core-level shifts of the host's atoms around a guest on a site of O next to an interstitial Cu in monoclinic HfO₂"], "method": "Every value is calculated by DFT, and not measured, in the plane-wave PAW program VASP 6.6.1. The cell has 144 sites, on a lattice from r²SCAN in our DFT code, with one mean-value k-point, a cutoff of 410 eV, a finer grid for the density than usual and the PAW files C, Cu, Hf_sv_GW and O. The start is the lowest state of this charge in an earlier search of many sites, shapes and spins, in r²SCAN and HSE06. Its relaxation is in the meta-GGA r²SCAN, as a closed shell. That state's bonds, charges and core levels are used to choose at most three atoms, within 5.5 Å of the defect. On that structure, r²SCAN, the screened hybrid HSE06 and the GGA PBEsol give each one's binding energy as the difference of two total energies (ΔSCF), without and with a whole core hole. Its electron leaves the cell, the valence electrons relax, and the atoms and the other core electrons are held. The hole has no spin, and there is no spin–orbit coupling. Such an energy holds a constant of the PAW file, so only its shift is given, from a reference in the same supercell. Our own code aligns each cell with the perfect one by its far atoms' core levels, and takes out the potential of a charged defect's images, as Kumagai and Oba's point charges (Phys. Rev. B 89, 195205) in the crystal's calculated static permittivity. Bader charges are from critic2, with the smooth valence density summed in the whole density's basins, so they can differ from all-electron ones. The warm-ups start from neutral atoms' density, which in a charged cell draws a harmless warning from VASP's mixer (BRMIX).", "definitions": "A positive shift is to a higher binding energy. It's that between two peaks of one sample, with one Fermi level, in the limit of few defects. A defect that moves the Fermi level also moves all the peaks together, which isn't counted. A charged defect's own potential is counted, with no screening by free carriers or by a nearby defect of the other sign. The initial-state part is from the Kohn–Sham core level in the ground state, and the screening part is the rest, which is negative where the electrons screen the hole better than at the reference. The final state is the one that an SCF with a closed shell reached, and there are no satellites, widths or intensities. Few atoms lie beside a dilute defect, so a shift doesn't show that its peak could be seen. A small v is a vacancy.", "lab_check": "This method missed its lab check, whose mark was a mean miss of 25%. On 36 shifts of a host's atom with one or two known bonds changed, r²SCAN's mean miss was 0.63 eV, or 56% of the measured shifts' mean size (59% in HSE06 and 52% in PBEsol). Of the 34 that were measured at 0.3 eV or more, it gave 33 the right sign and 1 almost no shift, but it gave the smaller shift of Si–H in silicon the wrong sign. All are lines of O, C, Si, Ge or As, so no metal's line was checked, and none was measured at a lone defect in a bulk crystal. They are of the same bond at a surface, at an interface or in a film, where its strain, screening and charge differ. Our shift was too large in 13 of the 14 where our defect was charged (mostly O–H), and too small in 15 of the 22 where it was neutral. On 6 shifts between two forms of a guest, mostly in heavily doped or implanted samples, r²SCAN's mean miss was 2.55 eV (89%), with every sign right. Most of that miss is from two shifts in SiO₂ between forms of opposite charge, which it made about 2.5 times too large.", "known_error": "In our tests in r²SCAN, a cell about twice as large moved 35 shifts at 16 charged defects by a mean 0.02 eV (1.5% of their mean size) and at most 0.08, and 12 shifts at 6 neutral ones by a mean 0.04 eV (6%) and at most 0.15, at a deep defect in silicon. A cutoff of 600 eV with harder PAW files for the light elements moved 20 shifts by a mean 0.01 eV (0.7%). Like atoms' core levels in the perfect cells differ by up to 0.04 eV, and mostly by under 0.01, so a shift of under 0.1 eV means little. Searching 61 defects again, with three times the random moves, found a lower state at 7 of their 183 stable charges (4%).", "notes": ["In our tests on a few gas molecules, this PAW file for Hf, with its frozen core, made Hf 4f shifts from the HfO₂ molecule's line about 0.3 eV (19%) larger than all-electron ΔSCF's in PySCF."], "lines": [{"line": "Cu 2p", "atom": "Cu1", "which": "the defect's own Cu", "neighbours_in_r²SCAN": "3 O at 1.90 to 2.44 Å, 1 C at 1.92 Å and 5 Hf at 2.57 to 2.81 Å", "Bader_charge_in_r²SCAN_e": 0.46, "against": "the line of Cu_Hf(-3) in the same crystal", "shift_eV": {"r²SCAN": 2.9, "HSE06": 2.88, "PBEsol": 2.81}, "agreement_between_methods": "The three methods agree on the sign. They span 0.09 eV, or 3% of their mean size.", "parts_in_r²SCAN_eV": {"initial_state": 3.72, "screening": -0.82}, "alignment_and_images_included_in_r²SCAN_eV": 0.56, "reference_sites_in_r²SCAN": [{"neighbours": "4 O at 1.96 to 2.48 Å", "Bader_charge_e": 0.78}]}, {"line": "C 1s", "atom": "C2", "which": "the defect's own C", "neighbours_in_r²SCAN": "1 Cu at 1.92 Å and 4 Hf at 2.13 to 2.22 Å", "Bader_charge_in_r²SCAN_e": -1.76, "against": "the line of C_i(+4) in the same crystal", "shift_eV": {"r²SCAN": -11.49, "HSE06": -11.62, "PBEsol": -10.76}, "agreement_between_methods": "The three methods agree on the sign. They span 0.86 eV, or 8% of their mean size.", "parts_in_r²SCAN_eV": {"initial_state": -10.01, "screening": -1.48}, "alignment_and_images_included_in_r²SCAN_eV": -0.86, "reference_sites_in_r²SCAN": [{"neighbours": "4 O at 1.39 to 1.43 Å and 4 Hf at 2.61 to 2.81 Å", "Bader_charge_e": 2.1}]}, {"line": "Hf 4f", "atom": "Hf6", "which": "the Hf whose bonds the defect changes most, or one of several such, which is on or near a site of its own, 2.2 Å from the nearest part of the defect", "neighbours_in_r²SCAN": "6 O at 2.10 to 2.38 Å, 1 C at 2.16 Å and 1 Cu at 2.57 Å", "Bader_charge_in_r²SCAN_e": 2.49, "against": "the line of Hf in the perfect crystal", "shift_eV": {"r²SCAN": -1.23, "HSE06": -1.25, "PBEsol": -1.15}, "agreement_between_methods": "The three methods agree on the sign. They span 0.10 eV, or 8% of their mean size.", "parts_in_r²SCAN_eV": {"initial_state": -0.86, "screening": -0.37}, "alignment_and_images_included_in_r²SCAN_eV": -0.08, "reference_sites_in_r²SCAN": [{"neighbours": "7 O at 2.04 to 2.25 Å", "Bader_charge_e": 2.66}]}], "structure_in_r²SCAN": {"shape": "One Cu lies between the sites, with 3 O at 1.90 to 2.44 Å, 1 C at 1.92 Å and 5 Hf at 2.57 to 2.81 Å. One C lies on a 4-fold site of O, with 1 Cu at 1.92 Å, 4 Hf at 2.13 to 2.22 Å and 3 O at 2.66 to 2.75 Å. Those two atoms are 1.92 Å apart. The site of O that holds C is of kind 1 of 2, which has 4 Hf at 2.14 to 2.25 Å in the perfect crystal.", "largest_force_eV_per_Å": 0.03, "triplet_above_the_closed_shell_at_this_structure_and_k_point_eV": 2.95, "nearest_and_most_shifted_atoms": {"columns": "atom, x, y and z (Å from the defect's middle), Bader charge (e), and initial-state shift (eV; C 1s, Cu 2p, Hf 4f and O 1s) from its own site in the perfect crystal, or for one of the defect's own atoms from its reference", "rows": ["Cu1 0.748 0.447 -0.396 +0.46 +3.72", "C2 -0.748 -0.447 0.397 -1.76 -10.01", "O3 1.560 1.732 -1.537 -1.28 +0.57", "O4 2.090 -1.027 -0.596 -1.30 +0.32", "Hf5 -2.321 -1.519 1.350 +2.53 -0.74", "Hf6 -0.251 1.010 1.908 +2.49 -0.86", "Hf7 -1.922 0.562 -1.183 +2.52 -0.76", "Hf8 0.189 -2.087 -0.779 +2.53 -0.58", "O9 -0.335 -0.593 -2.313 -1.36 -0.22", "O10 0.989 2.511 1.133 -1.31 -0.13", "O11 -3.220 -0.881 -0.491 -1.29 -0.40", "Hf12 3.298 0.562 -1.267 +2.61 -0.03", "O13 1.570 -0.085 2.129 -1.31 -0.21", "O14 -1.416 2.195 0.205 -1.35 -0.48", "O15 -1.278 -0.518 3.122 -1.35 -0.24", "Hf16 0.222 3.182 -0.749 +2.63 -0.08", "O17 -4.104 -2.689 1.099 -1.30 -0.37"]}, "references": {"C_i(+4)": "One C lies between the sites, with 4 O at 1.39 to 1.43 Å and 4 Hf at 2.61 to 2.81 Å. Of the host's other atoms, these have drawn apart: Hf–O from 2.14 to 2.90 Å, O–Hf from 2.16 to 2.97 Å and Hf–O from 2.14 to 2.81 Å.", "Cu_Hf(-3)": "One Cu lies 0.73 Å from a 7-fold site of Hf, with 4 O at 1.96 to 2.48 Å."}, "primitive_cell_Å": ["5.1136 0.0000 -0.0068", "0.0000 5.1816 0.0000", "-0.8647 0.0000 5.2237"], "supercell_matrix": [[-1, 2, -1], [1, 2, 1], [2, -1, -1]], "nearest_image_Å": 12.4}, "run_times": ["r²SCAN relaxation in VASP, with core levels and a triplet's single point, 3 runs (144 to 145 atoms): 1,043 to 3,014 s each on 16 vCPUs (AMD EPYC, Intel Xeon).", "r²SCAN relaxation of the perfect cell in VASP, with core levels (144 atoms): 401 s on 16 vCPUs (AMD EPYC).", "r²SCAN single point in VASP, and its Bader charges in critic2, 4 runs (144 to 145 atoms): 417 to 553 s each on 16 vCPUs (AMD EPYC, Intel Xeon).", "r²SCAN single points without a core hole and with each, in VASP, from a semilocal warm-up, 5 runs (144 to 145 atoms): 371 to 1,133 s each on 16 vCPUs (AMD EPYC).", "HSE06 single point without a core hole, in VASP, from a semilocal warm-up, 4 runs (144 to 145 atoms): 1,545 to 2,509 s each on 16 vCPUs (AMD EPYC).", "HSE06 single point with a core hole, in VASP, from a semilocal warm-up, 8 runs (144 to 145 atoms): 1,078 to 2,220 s each on 16 vCPUs (AMD EPYC, Intel Xeon).", "PBEsol single points without a core hole and with each, in VASP, from a semilocal warm-up, 5 runs (144 to 145 atoms): 246 to 762 s each on 16 vCPUs (AMD EPYC, Intel Xeon).", "PBEsol single point without a core hole, in VASP, from a semilocal warm-up (144 atoms): 178 s on 16 vCPUs (AMD EPYC)."]}